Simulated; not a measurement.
{"formula": "BaTeO4", "space_group": "P2_1/c", "property": "spin–orbit splittings at the band edges", "method": {"name": "r²SCAN with spin–orbit coupling", "program": "dft", "known_error": "In our tests on 11 semiconductors with no atom heavier than tellurium, r²SCAN's split-off energies were typically 5% under the measured ones (in Carrier and Wei, arXiv:cond-mat/0403409), while its gaps are usually too narrow, and its spin splittings have had only one test against measurement (Sakano et al., arXiv:1205.3005)."}, "notes": ["The bands, and so the gap, were made self-consistent with spin–orbit coupling, with no atom moved.", "The crystal has an inversion, which with time reversal keeps every level twofold, so no band's spins are split.", "The remaining notes are on the crystal's structure and ground state.", "The gap in r²SCAN is typically 20 to 30% too narrow, by our tests."], "structure": {"cell": {"a": 5.957, "b": 5.045, "c": 14.485, "beta": 110.81}, "sites": [["Ba", "4e", 0.1523, 0.1885, 0.1619], ["Te", "4e", 0.4163, 0.2492, 0.4329], ["O", "4e", 0.1089, 0.1438, 0.3529], ["O", "4e", 0.286, 0.5687, 0.4744], ["O", "4e", 0.3912, 0.0746, 0.5537], ["O", "4e", 0.4911, 0.1303, 0.827]], "relaxed_in": "r²SCAN", "starting_structure": "a measured one from the Crystallography Open Database"}, "values": {"r²SCAN_gap_without_the_coupling_eV": 3.1, "r²SCAN_gap_with_the_coupling_eV": 3.11, "valence_top_at": "Γ", "conduction_bottom_at": "Γ", "valence_spin_splitting_meV": 0, "valence_spin_splitting_coefficient_α_eV_Å": 0, "conduction_spin_splitting_meV": 0, "conduction_spin_splitting_coefficient_α_eV_Å": 0}, "ground_state": {"method": "r²SCAN", "program": "dft", "energy_above_hull_meV_per_atom": 0, "magnetic_order": "none"}, "notes_on_the_results": {"notes": ["Without the coupling, neither edge is a threefold level that lies clear of the other bands, so no split-off energy is given."]}, "run_times": {"this_property": ["r²SCAN+SOC single point with band energies (24 atoms, 24 k-points, with a search for the band edges over many further k-points): 23 s on 16 vCPUs (AMD EPYC)."]}}